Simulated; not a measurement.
{"formula": "Co(H2PO4)2·2H2O", "space_group": "P2_1/c", "property": "effective masses", "method": {"name": "r²SCAN+U+rVV10 without spin–orbit coupling or phonons, as the bare bands' conductivity masses, averaged over each edge's carriers at 300 K", "program": "The DFT code and BoltzTraP2 26.3.1"}, "notes": ["The layers lie in the bc plane.", "A carrier's mass is the harmonic mean over directions.", "The distance to the next band is the least at one k-point, among the states within 0.1 eV of the edge.", "The moments are held in their order, which a real crystal may have lost at 300 K. Another order, even of nearly the same energy, can halve or double a heavy mass.", "Values are capped at 50 mₑ. A heavier mass is only rough, and the interpolation's noise can make it far too light.", "These masses can depend strongly on the U, and with the same U two codes differed by a quarter in one of our tests. Real carriers in such a crystal may hop as small polarons, which are left out.", "Coordinates of k are in the reciprocal axes of the conventional cell.", "The remaining notes are on the crystal's structure and ground state.", "In our tests on oxides, the gap in r²SCAN with a U missed measured ones by 0.5 eV on average, and was about as often too wide as too narrow.", "r²SCAN+U+rVV10 can choose the wrong magnetic order, or give one to a crystal that really has none."], "caution": "Some of these results are doubtful; see the notes after them.", "structure": {"cell": {"a": 5.24, "b": 9.897, "c": 8.603, "beta": 124.45}, "sites": [["Co", "2a", 0, 0, 0], ["H", "4e", 0.1268, 0.2224, 0.5105], ["H", "4e", 0.4548, 0.6106, 0.0984], ["H", "4e", 0.4062, 0.5775, 0.3368], ["H", "4e", 0.4155, 0.0461, 0.7295], ["P", "4e", 0.0907, 0.7152, 0.8375], ["O", "4e", 0.0264, 0.1689, 0.8597], ["O", "4e", 0.1323, 0.6329, 0.3655], ["O", "4e", 0.1458, 0.1669, 0.616], ["O", "4e", 0.4049, 0.6406, 0.9735], ["O", "4e", 0.4709, 0.0379, 0.2075]], "relaxed_in": "r²SCAN+U+rVV10 (U = 2.3 eV on Co)", "starting_structure": "a measured one from the Crystallography Open Database"}, "values": {"electron_mass_mₑ": "over 50", "electron_masses_by_direction_mₑ": {"at 7° from the normal to the ab plane": "over 50", "along b": "over 50", "at 7° from a": "over 50"}, "electron_mass_within_layers_mₑ": "over 50", "electron_density_of_states_mass_mₑ": 32, "effective_density_of_conduction_states_at_300_K_per_cm3": 4.6e+21, "conduction_bottom_at": "zone-boundary point k = (0, 0, 0.5)", "distance_to_the_next_conduction_band_of_its_spin_eV": 0.93, "hole_mass_mₑ": 20, "hole_masses_by_direction_mₑ": {"at 14° from [10−1]": 14, "along b": 18, "at 18° from [101]": 38}, "hole_mass_within_layers_mₑ": 18, "hole_density_of_states_mass_mₑ": 14, "effective_density_of_valence_states_at_300_K_per_cm3": 1.4e+21, "valence_top_at": "zone-boundary point k = (0.5, 0.5, −0.5)", "distance_to_the_next_valence_band_of_its_spin_eV": 0.03}, "ground_state": {"method": "r²SCAN+U+rVV10", "program": "dft", "energy_above_hull_meV_per_atom": 0, "magnetic_order": "antiferromagnetic"}, "notes_on_the_results": {"notes": ["The conduction band comes within 0.02 eV of its bottom at the zone-boundary point k = (0.5, 0.5, −0.5) too.", "Electrons, whose edge lies at the zone-boundary point k = (0, 0, 0.5): 2000 mₑ at 7° from the normal to the ab plane, 2400 along b and 3900 at 7° from a, with a harmonic mean of 2500. Within the layers the mass runs from 2400 mₑ along b to 2500 along c, with a harmonic mean of 2400. Their band comes within 0.02 eV of that edge at the zone-boundary point k = (0.5, 0.5, −0.5), where the gap counts as direct. Their density-of-states mass, with all bands and valleys, is 32.1 mₑ. At the edge's own wavevector, the next band of its spin lies 1.00 eV higher. Among the states within 0.1 eV of the edge, that vertical distance falls to about 0.93 eV."], "on_the_method": {"known_error": "We have no test on magnets or on bands as narrow as its electrons' and holes', whose masses depend strongly on the functional and the U, and whose real carriers often hop as small polarons."}}, "run_times": {"this_property": ["r²SCAN+U+rVV10 single point with band energies, 4 runs (42 atoms, 108 k-points, spin-polarised): from 47 s (bands at 74 k-points) to 2.1 min (bands at 320 k-points) on 16 vCPUs (AMD EPYC), summing to 6.0 min.", "BoltzTraP2, band interpolation and Boltzmann transport (42 atoms, 8 bands, 334 irreducible k-points): 4 s on 4 vCPUs (AMD EPYC).", "Together these used 95 vCPU-minutes."]}}